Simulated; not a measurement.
{"formula": "RbPaI2Br8", "space_group": "P-1", "property": "orbital make-up of the electronic states", "method": {"name": "r²SCAN+rVV10, with Löwdin's projections of the states", "program": "our DFT code", "known_error": "In our tests on 61 crystals, our DFT code and VASP agreed within 0.05 eV on a centre and 1 point on a share nine times in ten, but another choice of orbitals often changes a share by 10 to 60% of itself, and typically moves a centre by 0.1 eV, or by 0.3 for an early metal's d and 0.7 for a metal's p."}, "notes": ["Our DFT code projects the states on free atoms' orbitals, made orthogonal by Löwdin's method, and our own script averages over energy, so counts and shares are approximate.", "A shell's centre is the mean energy of the middle 80% of its filled states, over all its element's atoms, and its marks are the means around their 10% and 90% points. Its count includes its share of the bonds, so a formally empty shell has one too.", "Energies are from the valence-band top, and states are counted down to −12 eV, or −17 for Rb 4p, Pa 6d, I 5p and Br 4p. A shell may have gaps between its marks, so its centre is a mean and needn't be a level. Weight in a distant band can pull a mark far out, and the centre too.", "In reality the 5f states of Pa are much changed by spin–orbit coupling and by correlation, which are left out, so their figures are only a rough guide.", "The shares of the highest filled and the lowest empty state are means over any states that are degenerate with them. Those within 0.3 eV can differ, since a flatter band nearby can outweigh that state.", "The rest of the states lies in shells that aren't named, such as most elements' outer s, or in no orbital, as between the atoms. Most metals' empty p shells aren't projected on, so their neighbours' counts and shares take in part of that weight.", "The d shell of Pa is wide enough to take in part of the neighbours' states, so its weight in the filled states can be too high.", "These states are calculated without spin–orbit coupling, which would split Br 4p, I 5p and Rb 4p.", "The remaining notes are on the crystal's structure and ground state.", "Few compounds of Pa have been made, so a missing competing phase is likelier than usual.", "Where empty 5f levels set the gap, that in r²SCAN+rVV10 can be far narrower than a hybrid functional's, and we haven't tested it against measurement.", "With spin–orbit coupling a gap in r²SCAN+rVV10 is usually too narrow, so it needn't be nearer the real one than the gap without."], "caution": "The crystal's structure or ground state is in some doubt; see the notes after the results.", "values": {"filled_shells": {"Rb 4p": {"electrons_per_atom": 6.0, "centre_eV": -9.85, "lower_mark_eV": -9.9, "upper_mark_eV": -9.8}, "Pa 6d": {"electrons_per_atom": 2.6, "centre_eV": null, "lower_mark_eV": null, "upper_mark_eV": -2.0}, "Pa 5f": {"electrons_per_atom": 1.6, "centre_eV": -1.57, "lower_mark_eV": -2.1, "upper_mark_eV": -1.1}, "I 5p": {"electrons_per_atom": 4.9, "centre_eV": -1.4, "lower_mark_eV": -4.3, "upper_mark_eV": -0.1}, "Br 4p": {"electrons_per_atom": 5.2, "centre_eV": -1.96, "lower_mark_eV": -3.5, "upper_mark_eV": -0.8}}, "shares_within_0.3_eV_of_the_valence_band_top_percent": {"I 5p": 60, "Br 4p": 38, "Pa 5f": 1, "the rest": 1}, "shares_within_0.3_eV_of_the_conduction_band_bottom_percent": {"Pa 5f": 88, "Br 4p": 7, "I 5p": 4, "the rest": 1}, "shares_of_the_highest_filled_state_percent": {"I 5p": 57, "Br 4p": 41, "Pa 5f": 1, "the rest": 1}, "shares_of_the_lowest_empty_state_percent": {"Pa 5f": 97, "I 5p": 1, "Br 4p": 1, "the rest": 1}}, "structure": {"cell": {"a": 7.517, "b": 7.635, "c": 8.951, "alpha": 100.48, "beta": 88.5, "gamma": 117.35}, "sites": [["Rb", "1a", 0, 0, 0], ["Pa", "1b", 0, 0, 0.5], ["I", "2i", 0.6655, 0.4687, 0.8062], ["Br", "2i", 0.203, 0.8674, 0.6522], ["Br", "2i", -0.0953, 0.6848, 0.271], ["Br", "2i", 0.3415, 0.2186, 0.3593], ["Br", "2i", 0.3664, 0.782, 1.03]], "relaxed_in": "r²SCAN+rVV10", "starting_structure": "a calculated one from the Alexandria database"}, "ground_state": {"method": "r²SCAN+rVV10", "program": "our DFT code", "energy_above_hull_meV_per_atom": 29, "magnetic_order": "none"}, "notes_on_the_results": {"notes": ["Part of Pa 6d lies far down, among the s bands, which pull its lower mark down to −14.3 eV, and can pull its centre too, which comes out at −4.47 eV, so neither is given as a value.", "The highest energy at which Rb 4p holds most of the states is −9.81 eV, and the next band begins 5.15 eV above that.", "The remaining notes are on the crystal's structure and ground state.", "The crystal's relaxation moved far from the starting structure.", "The crystal's strongest bonds, judged by their lengths, formed layers before its relaxation, and now form a three-dimensional network."]}, "run_times": {"this_property": ["Our DFT code, r²SCAN+rVV10 single point with density of states (12 atoms, 48 k-points, 567-point k-mesh for the density of states): 90 s on 16 vCPUs (Intel Xeon)."]}}